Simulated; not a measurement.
{"formula": "CaSe2O5", "space_group": "C2/c", "property": "band gap under pressure", "method": {"name": "r²SCAN, from cells of slightly less and more volume with the shape and atoms relaxed, at 0 K", "program": "dft", "known_error": "In our tests of r²SCAN on nine mostly stiff crystals without moments, the gap's dE/d ln V was on average 1.0 eV from the measured one and its dE/dP 7 meV per GPa, though a soft crystal's error per GPa can be many times that."}, "notes": ["The remaining notes are on the crystal's structure and ground state.", "The gap in r²SCAN is typically 20 to 30% too narrow, by our tests."], "caution": "Some of these results are doubtful; see the notes after them.", "values": {"gap_slope_with_pressure_meV_per_GPa": -26.6, "gap_slope_with_log_volume_eV": 0.68, "least_direct_gap_slope_with_log_volume_eV": 1.67, "hydrostatic_bulk_modulus_GPa": 25.4}, "structure": {"cell": {"a": 8.185, "b": 11.623, "c": 6.174, "beta": 119.59}, "sites": [["Ca", "4e", 0, 0.0857, 0.25], ["Se", "8f", 0.1419, 0.3595, 0.1197], ["O", "4e", 0, 0.4172, 0.25], ["O", "8f", 0.1644, 0.0657, 0.6886], ["O", "8f", 0.1906, 0.2258, 0.2251]], "relaxed_in": "r²SCAN", "starting_structure": "a calculated one from the Open Quantum Materials Database"}, "ground_state": {"method": "r²SCAN", "program": "dft", "energy_above_hull_meV_per_atom": 14, "band_gap_eV": 3.94, "magnetic_order": "none"}, "notes_on_the_results": {"notes": ["With 2% less and more volume (steps of 0.02 in ln V), and the shape and atoms relaxed, the pressure changes by +0.55 and −0.47 GPa, which is a bulk modulus of 25.4 GPa. Each 1% of volume changes a by 0.25%, b by 0.06% and c by 0.55%, and the angles too.", "The r²SCAN gap changes by −15 meV when squeezed and by +12 meV when stretched, so dE/d ln V is 0.68 eV and dE/dP is −26.6 meV per GPa.", "The least direct gap changes by −35 meV when squeezed and by +31 meV when stretched, so its dE/d ln V is 1.67 eV and its dE/dP is −65.7 meV per GPa.", "Its elastic constants didn't settle whether the structure is mechanically stable, and these results are for it with its symmetry kept.", "A slope of under 1 eV in the volume is within the method's error, so even its sign is unsure.", "The remaining notes are on the crystal's structure and ground state.", "The crystal lies 14 meV per atom above another structure of this formula, a measured one (COD 2106897) in space group Pbca."]}, "run_times": {"this_property": ["r²SCAN relaxation in a fixed cell, 9 runs (16 atoms, 160 k-points): from 11 s (1 step) to 29 s (6 steps) on 16 vCPUs (AMD EPYC), summing to 2.9 min.", "r²SCAN single point with band energies, 3 runs (16 atoms, bands at 47 k-points): from 5 s (45 k-points) to 10 s (36 k-points) on 16 vCPUs (AMD EPYC), summing to 23 s.", "Together these used 53 vCPU-minutes."]}}